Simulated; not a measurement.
{"formula": "Gd3NbO7", "space_group": "Cmcm", "property": "Mössbauer parameters", "of": {"nucleus": "155Gd"}, "method": {"name": "r²SCAN", "program": "dft", "known_error": "In our tests its isomer shifts missed 17 measured ones by 0.02 mm/s on average, of a range of 0.7."}, "notes": ["The parameters are for atoms at rest. Velocities are for the γ ray of 86.5 keV. The coupling is eQVzz, for the ground level's tabulated quadrupole moment Q of +1270 mb (Stone, IAEA, INDC(NDS)-0833, 2021). A site's number counts its element's sites in the structure's order.", "The isomer shift is against a source in SmPd₃, from the density at the nucleus by a straight line that is fitted to the measured shifts of 17 sites. Thirteen of those sites are in closely related silicides, and none is in an oxide. In our tests on three metals, Vzz was 0.4 to 1.6 times the measured one.", "Spin–orbit coupling is left out, which can move the gradients at and beside Gd. In our tests it moved some heavy elements' by next to nothing, and Bi's in Bi₂Se₃ by over half.", "The gradients are those of the magnetic state, whose order, uneven filling of the orbitals or slight distortion can give a site a gradient or an asymmetry that the structure's symmetry forbids.", "Where the asymmetry is near 1, the signs and Vzz's axis say little.", "The remaining notes are on the crystal's structure and ground state.", "A crystal with this formula and space group has been made, but this one began from another, predicted structure, and needn't have the same arrangement of atoms.", "The gap in r²SCAN is typically 20 to 30% too narrow, by our tests.", "r²SCAN can choose the wrong magnetic order, or give one to a crystal that really has none."], "caution": "The crystal's structure or ground state is in some doubt; see the notes after the results.", "values": {"sites": {"Gd1": {"isomer_shift_mm_per_s": 0.64, "quadrupole_coupling_mm_per_s": 11.03, "Vzz_1e21_V_per_m2": 25.0, "asymmetry": 0.92, "Vzz_axis": "along b"}, "Gd2": {"isomer_shift_mm_per_s": 0.53, "quadrupole_coupling_mm_per_s": 10.2, "Vzz_1e21_V_per_m2": 23.2, "asymmetry": 0.86, "Vzz_axis": "at 67° to its shortest bond (to O)"}}, "mean_isomer_shift_mm_per_s": 0.56}, "structure": {"cell": {"a": 10.696, "b": 7.357, "c": 7.545}, "sites": [["Gd", "4a", 0, 0, 0], ["Gd", "8g", 0.2278, 0.292, 0.25], ["Nb", "4b", 0, 0.5, 0], ["O", "4c", 0, 0.4233, 0.25], ["O", "8g", 0.1317, 0.0226, 0.25], ["O", "16h", 0.1281, 0.3093, 0.5361]], "relaxed_in": "r²SCAN", "starting_structure": "a calculated one from the Alexandria database"}, "ground_state": {"method": "r²SCAN", "program": "dft", "energy_above_hull_meV_per_atom": 16, "magnetic_order": "ferrimagnetic", "kind_of_order_is_decided_in_this_method": false}, "notes_on_the_results": {"notes": ["No hyperfine field is given, since in our tests at Eu and Gd its contact part was 3 to 8 times the whole measured field.", "The remaining notes are on the crystal's structure and ground state.", "The crystal lies 16 meV per atom above another structure of this formula, one from the Materials Project in space group C222_1.", "The magnetic order is undecided, since the lowest states are too close to rank with confidence.", "The gap depends on the order: in r²SCAN and on the same k-points, another state, with opposed spins and no net moment, has a gap that is 0.24 eV wider."]}, "run_times": {"this_property": ["r²SCAN single point with electric field gradients (22 atoms, 128 k-points, spin-polarised): 43 s on 16 vCPUs (AMD EPYC)."]}}